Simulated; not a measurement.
{"formula": "LaBi2TaO7", "space_group": "Imma", "property": "electric field gradients and quadrupole couplings", "method": {"name": "r²SCAN", "program": "dft", "known_error": "In our tests on 74 crystals, 83 quadrupole couplings of various elements lay typically 10% from the measured ones, and within 25% four times in five, though small ones can be far off."}, "notes": ["The gradients are for atoms at rest. Vzz is the tensor's principal value of largest size. A coupling is the size of eQVzz/h, for the isotope's tabulated quadrupole moment Q (Stone, IAEA, INDC(NDS)-0833, 2021, and for Bi arXiv:2503.19488). A site's number counts its element's sites in the structure's order. The gradients are calculated with harder PAW data than usual, which can change the gradients at elements other than Bi by about a tenth.", "Spin–orbit coupling is left out, which can move the gradients at and beside Bi and Ta. In our tests it moved some heavy elements' by next to nothing, and Bi's in Bi₂Se₃ by over half.", "The remaining notes are on the crystal's structure and ground state.", "With spin–orbit coupling a gap in r²SCAN is usually too narrow, so it needn't be nearer the real one than the gap without."], "caution": "Some of these results are doubtful; see the notes after them.", "values": {"sites": {"La": {"Vzz_1e21_V_per_m2": 25.9, "asymmetry": 0.45, "isotope": "139La", "quadrupole_coupling_size_MHz": 129, "highest_NQR_line_MHz": 27.0}, "Bi1": {"Vzz_1e21_V_per_m2": 36.0, "asymmetry": 0.71, "Vzz_axis": "along a", "isotope": "209Bi", "quadrupole_coupling_size_MHz": 367, "highest_NQR_line_MHz": 58.7}, "Bi2": {"Vzz_1e21_V_per_m2": -18.2, "asymmetry": 0.82, "Vzz_axis": "towards a neighbouring O", "isotope": "209Bi", "quadrupole_coupling_size_MHz": 186, "highest_NQR_line_MHz": 29.2}, "Ta": {"Vzz_1e21_V_per_m2": 14.6, "asymmetry": 0.08, "isotope": "181Ta", "quadrupole_coupling_size_MHz": 1116, "highest_NQR_line_MHz": 239}, "O1": {"Vzz_1e21_V_per_m2": 4.35, "asymmetry": 0.81, "isotope": "17O", "quadrupole_coupling_size_MHz": 2.69, "highest_NQR_line_MHz": 0.734}, "O2": {"Vzz_1e21_V_per_m2": -1.77, "asymmetry": 0.61, "isotope": "17O", "quadrupole_coupling_size_MHz": 1.09, "highest_NQR_line_MHz": 0.309}, "O3": {"Vzz_1e21_V_per_m2": -1.67, "asymmetry": 0.16, "isotope": "17O", "quadrupole_coupling_size_MHz": 1.03, "highest_NQR_line_MHz": 0.308}, "O4": {"Vzz_1e21_V_per_m2": -2.29, "asymmetry": 0.82, "isotope": "17O", "quadrupole_coupling_size_MHz": 1.42, "highest_NQR_line_MHz": 0.386}}}, "structure": {"cell": {"a": 7.674, "b": 7.787, "c": 11.022}, "sites": [["La", "4c", 0.25, 0.25, 0.25], ["Bi", "4a", 0, 0, 0], ["Bi", "4d", 0.25, 0.25, 0.75], ["Ta", "4b", 0, 0, 0.5], ["O", "4e", 0, 0.25, 0.1284], ["O", "4e", 0, 0.25, 0.4725], ["O", "4e", 0, 0.25, 0.869], ["O", "16j", 0.1905, 0.0115, 0.6233]], "relaxed_in": "r²SCAN", "starting_structure": "a calculated one from the Materials Project"}, "ground_state": {"method": "r²SCAN", "program": "dft", "energy_above_hull_meV_per_atom": 80, "magnetic_order": "none"}, "notes_on_the_results": {"notes": ["By Löwdin's projections, Bi1's p orbital along the axis of Vzz holds 0.45 electrons, and the two across it 0.53 each on average; Bi2's p orbital along the axis of Vzz holds 0.55 electrons, and the two across it 0.51 each on average. These counts move charge from anions to cations, so they compare only between sites with like neighbours, and to about 0.03 electron. In our tests an imbalance of under 0.2 electron followed the gradient poorly.", "Where the asymmetry is near 1, Vzz's sign and axis say little.", "The remaining notes are on the crystal's structure and ground state.", "Without spin–orbit coupling, a wide gap in r²SCAN of an oxide of Bi is typically within about 10% of the measured edge of absorption."]}, "run_times": {"this_property": ["r²SCAN single point with electric field gradients (22 atoms, 5×5×5 k-mesh, 800 eV cutoff): 68 s on 4 vCPUs (AMD EPYC).", "r²SCAN single point (22 atoms, 5×5×5 k-mesh): 32 s on 4 vCPUs (AMD EPYC).", "Together these used 6.7 vCPU-minutes."]}}